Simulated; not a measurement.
{"formula": "YMnO3", "space_group": "Pnma", "property": "electronic permittivity and Born charges", "method": {"name": "HSE06 perturbation theory, with the ions held, on the structure from r²SCAN+U (U = 1.7 eV on Mn), in its magnetic order", "program": "dft", "known_error": "In our tests of HSE06 on 15 magnetic insulators, beside four in which it gave no value or didn't finish, the electronic permittivity was typically 6% from the measured one, and no crystal's mean error was much over 10%, except in two compounds of Eu, whose values were 20 and 51% too high."}, "notes": ["The indices and the reflectance, at normal incidence, hold well below the gap and above the vibrations, and the polarisability is by Clausius and Mossotti's relation. A single permittivity is a mean over directions, and the single index and the reflectance follow from the mean electronic permittivity. The principal indices are listed lowest first, and the birefringence is their spread.", "Tensors have x along a and y in the plane of a and b, and a Born tensor is that of the atom at its site's listed position, with a row for each direction of the field. An element's sites are numbered in the structure's order.", "The structure's stability wasn't tested in HSE06.", "The remaining notes are on the crystal's structure and ground state.", "A real form can lie above another if it is made at high pressure or temperature. DFT can also misrank two forms, as r²SCAN puts rutile above anatase, and hcp Co above bcc.", "In our tests on oxides, the gap in r²SCAN with a U missed measured ones by 0.5 eV on average, and was about as often too wide as too narrow.", "r²SCAN+U can choose the wrong magnetic order, or give one to a crystal that really has none."], "caution": "Some of these results are doubtful; see the notes after them.", "structure": {"cell": {"a": 5.834, "b": 7.388, "c": 5.279}, "sites": [["Y", "4c", 0.0831, 0.25, 0.4822], ["Mn", "4a", 0, 0, 0], ["O", "4c", 0.4602, 0.25, 0.6146], ["O", "8d", 0.1731, 0.5544, 0.7017]], "relaxed_in": "r²SCAN+U (U = 1.7 eV on Mn)", "starting_structure": "a calculated one from the Materials Project"}, "values": {"electronic_permittivity": 4.92, "refractive_index": 2.22, "principal_refractive_indices": [2.183, 2.2, 2.268], "birefringence": 0.085, "reflectance_below_the_gap": 0.143, "electronic_polarisability_Å3_per_formula_unit": 7.69, "electronic_permittivity_tensor": [[4.77, 0, 0], [0, 4.84, 0], [0, 0, 5.14]], "born_charges_e": [{"site": "Y", "mean": 3.79, "tensor": [[3.7, 0, -0.15], [0, 3.67, 0], [0.61, 0, 4.01]]}, {"site": "Mn", "mean": 3.38, "tensor": [[3.11, -0.29, -0.29], [-0.36, 3.51, -0.28], [-0.03, 0.27, 3.53]]}, {"site": "O1", "mean": -2.35, "tensor": [[-1.84, 0, -0.14], [0, -3.19, 0], [-0.13, 0, -2.02]]}, {"site": "O2", "mean": -2.41, "tensor": [[-2.48, 0.05, 0.56], [0.06, -1.99, 0.07], [0.31, 0.12, -2.76]]}]}, "measured": ["Measured on YMnO3 (hexagonal, P63cm): refractive index 4 (far infrared, 15 to 50 cm-1, far-infrared transmission)."], "ground_state": {"method": "r²SCAN+U", "program": "dft", "energy_above_hull_meV_per_atom": 7, "magnetic_order": "ferromagnetic"}, "notes_on_the_results": {"notes": ["Where the gap without exact exchange is narrow or closed, as it is here, HSE06's electronic permittivity can be far off.", "The remaining notes are on the crystal's structure and ground state.", "The crystal lies 7 meV per atom above another structure of this formula, a measured one (COD 2011820) in space group P6_3cm.", "The gap depends on the magnetic order: on the k-points of the final runs in r²SCAN+U, an order with opposed spins at +4.5 meV per Mn has a gap about 0.9 eV wider than the given order's."]}, "run_times": {"this_property": ["HSE06 single point (20 atoms, 36 k-points, spin-polarised): 2.8 min on 16 vCPUs (AMD EPYC).", "HSE06 DFPT permittivity and Born charges with their ground state (20 atoms, 36 k-points, 144-point k-mesh for the field's response in a reduced basis, 12-point k-mesh for the exact exchange in that response, spin-polarised): 83 min on 32 vCPUs (AMD EPYC).", "Together these used 45 vCPU-hours."]}}